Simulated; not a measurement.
{"formula": "Mg2Ge", "space_group": "Fm-3m", "property": "sound speeds, the Debye temperature, and rough estimates of the thermal conductivity", "method": {"name": "Christoffel's equation for sound, starting from the crystal as relaxed in AM05", "program": "VASP 6.6.1", "run_in": "AM05", "by_quantity": ["Debye temperature, longitudinal speed of sound, transverse speed of sound: AM05, from the elastic constants"], "in_general": "The elastic constants, from strained cells in the ground state's own method, give the speeds and the Debye temperature. Cahill's model gives the conductivity of a glass, and Slack's formula a rough one for the crystal, with no scattering calculated and the anharmonicity guessed from Poisson's ratio. In our test on 51 measured crystals, with r²SCAN's elastic constants, Slack's was typically off by a factor of 2.6, either way. The ground state's own program gives the stresses. Our own scripts fit the elastic constants to them, and apply the published formulas."}, "structure": {"cell": {"a": 6.37}, "sites": [["Mg", "8c", 0.25, 0.25, 0.25], ["Ge", "4a", 0, 0, 0]], "relaxed_in": "AM05", "starting_structure": "a measured one from the Crystallography Open Database"}, "values": {"longitudinal_sound_speed_of_a_polycrystal_in_km/s": 5.97, "shear_sound_speed_of_a_polycrystal_in_km/s": 3.77, "Debye_mean_of_the_sound_speeds_in_km/s": 4.14, "highest_sound_speed_in_any_direction_in_km/s": 6.0, "lowest_sound_speed_in_any_direction_in_km/s": 3.74, "acoustic_impedance_of_a_polycrystal_in_MRayl": 18.6, "Debye_temperature_from_the_elastic_constants_in_K": 443, "least_lattice_thermal_conductivity_at_300_K_by_Cahill's_model_in_W/(m_K)": 0.86, "lattice_thermal_conductivity_at_300_K_by_Slack's_formula_in_W/(m_K)": 38.0}, "notes_on_the_results": {"notes": ["Sound, from the elastic constants by VASP's AM05: in a polycrystal 5.97 km/s lengthwise and 3.77 in shear, from a bulk modulus of 52.0 GPa, a shear modulus of 44.2 GPa and a density of 3.12 g/cm³. Its acoustic impedance is 18.6 MRayl.", "The three waves' speeds in km/s are 6.00, 3.74 and 3.74 along a. Over all directions they range from 3.74 to 6.00.", "Debye temperature: 443 K, from a mean speed of 4.14 km/s, which is over the single crystal's directions and weights the slowest waves most.", "Cahill's model gives 0.86 W/(m K) at 300 K for the conductivity that its lattice would have as a glass, which is roughly the least that it could have.", "Slack's formula gives 38 W/(m K) at 300 K, for 3 atoms in the primitive cell and a Grüneisen parameter of 1.17, which is only guessed from Poisson's ratio, 0.17. No scattering of phonons was calculated."]}, "run_times": {"this_calculation": ["The learned potential PET-OMat, finite-difference Hessian to precondition DFT's relaxation, 2 runs (3 atoms): 8 to 9 s each on 4 vCPUs (AMD EPYC).", "VASP, AM05 relaxation in a fixed cell for the elastic constants, 2 runs (3 atoms, 16×16×16 k-mesh, 2 steps): 96 to 97 s each on 16 vCPUs (Intel Xeon).", "Together these used 53 vCPU-minutes."]}}